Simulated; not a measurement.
{"series": "XPS lines: the vacancy at site 220 in a stack of HfO₂/SiO₂ on Si(001), and in stacks of the same bonding, by the channel's share of Ge", "what_changes": "the channel's share of Ge. The atom with the hole differs too, as each member says", "about": "These values are gathered from the members' own records, and the series may have further members that aren't given here. A pair of members is compared in the methods that have both. The methods disagree on it if two put it in opposite orders, each by more than any stated margin, and it's otherwise too close to tell if one is within that margin. Signs are counted likewise. A percentage is null where the mean size is within the margin. Agreement between methods doesn't show that they're right.", "quantities": [{"quantity": "the change that the defect makes in an atom's O 1s binding energy, in eV, with the defect in charge 0", "methods_and_checks": [{"for": ["0%: a vacancy of O (built at O220), 2.2 Å into the amorphous SiO₂ from interface 1: O236, 2.6 Å from the defect's centre, with bonds to two Si"], "about": "XPS binding energies by ΔSCF in VASP 6.6.1, with plane waves to 420 eV and PAW potentials, in the screened hybrid HSE06, the meta-GGA r²SCAN and the GGA PBEsol, each self-consistent. A binding energy is the total energy with one core electron taken from one atom, less the ground state's, with the atoms held. The valence electrons relax about the hole. The hole is spherical and has no spin, and the other core electrons are frozen, so there are no multiplets, spin–orbit splittings, satellites or widths. The structures were relaxed beforehand in our DFT code's HSE06. The runs have the one k-point (¼, ¼, ¼). The electron leaves the cell, and the hole's periodic images are removed by this study's own solution of Komsa and Pasquarello's model, with the layers' calculated optical permittivities. That leaves a lone hole at its nearest interface, with the thick layer on each side going on for ever, and with any layer of under 8.5 Å between them as it is. No layer has free carriers. The defect has the lowest form that a search found near its site, from starts that were built by rule or proposed by learned potentials. It's named as it was built, and its bonds show what it became. Only a few of the added and near atoms have a hole. Most near ones were picked for a bond to an added atom or for the largest change of their potential in our DFT code, so they aren't typical. Each charge has the spin that a search for lower electronic states found in our DFT code, and keeps it with the hole. Of the charges that stayed at the defect, those given are up to three that HSE06 has lowest as the Fermi level crosses the gap of Si, with the one at its top, and the neutral one of a bare O vacancy. None under −4 was tried, and those over +4 only for some impurities and added protons. The defect's own images are removed by that model too, with static permittivities, and its cell is lined up with the clean stack at the far atoms. Each binding energy is calculated as a difference from the same line in a gas, and put on an absolute scale by the measured O 1s at 539.9 eV in H₂O (as given in Huang, J. Chem. Theory Comput., 20, 7990, 2024). A shift uses no measured value. The valence edge of Si is its bulk's, at the layer's middle in the clean stack, in each functional's own bands, and a crystal's includes spin–orbit coupling. Its distance from this cell's last filled level is our DFT code's, with r²SCAN's for PBEsol. A measurement from the Fermi level is higher by that level's height over the edge. Against measurements, this study's HSE06 values (r²SCAN's at metals) were off on average by 0.32 eV (28.4%) in 55 shifts of atoms at interfaces or defects (with the right sign in 50 of the 51 of 0.3 eV or more), 0.33 eV (12.1%) in 16 shifts between layers (with the right sign in 16 of the 16 of 0.3 eV or more) and 0.42 eV (42% of a typical shift of 1 eV) in 38 lines counted from another element's or from a metal's Fermi level. Our marks are 25% with nine right signs in ten for each of the first two groups, and 0.5 eV for the third. By those, the first misses. Without GeO₂'s values, whose miss led us to change Ge's PAW file, the first group was 0.29 eV (26.6%) off, and the first misses. 49 more measured values have no calculated one. A measured peak's assignment to a bonding is itself often inferred, and some were measured on another shell, as Ga's and Ge's 3d. Of the shifts in the first two groups, O's 12 were 0.50 eV (32.1%) off. As a test of the frozen core, HSE06's shifts between gas molecules were set against all-electron ΔSCF in PySCF: O 1s was, on average over 15 shifts, 0.02 eV (1%) off. Each value is one atom's, in one small model, and atoms of one bonding differ by a few tenths of an eV in a glass. The core is frozen but for the hole."}, {"for": ["25%: a vacancy of O (built at O220), 2.2 Å into the amorphous SiO₂ from interface 1: O236, 2.6 Å from the defect's centre, with bonds to two Si"], "about": "XPS binding energies by ΔSCF in VASP 6.6.1, with plane waves to 420 eV and PAW potentials, in the screened hybrid HSE06, the meta-GGA r²SCAN and the GGA PBEsol, each self-consistent. A binding energy is the total energy with one core electron taken from one atom, less the ground state's, with the atoms held. The valence electrons relax about the hole. The hole is spherical and has no spin, and the other core electrons are frozen, so there are no multiplets, spin–orbit splittings, satellites or widths. The structures were relaxed beforehand in our DFT code's HSE06. The runs have the one k-point (¼, ¼, ¼). The electron leaves the cell, and the hole's periodic images are removed by this study's own solution of Komsa and Pasquarello's model, with the layers' calculated optical permittivities. That leaves a lone hole at its nearest interface, with the thick layer on each side going on for ever, and with any layer of under 8.5 Å between them as it is. No layer has free carriers. The defect has the lowest form that a search found near its site, from starts that were built by rule or proposed by learned potentials. It's named as it was built, and its bonds show what it became. Only a few of the added and near atoms have a hole. Most near ones were picked for a bond to an added atom or for the largest change of their potential in our DFT code, so they aren't typical. Each charge has the spin that a search for lower electronic states found in our DFT code, and keeps it with the hole. Of the charges that stayed at the defect, those given are up to three that HSE06 has lowest as the Fermi level crosses the gap of Si₀.₇₅Ge₀.₂₅, with the one at its top, and the neutral one of a bare O vacancy. None under −4 was tried, and those over +4 only for some impurities and added protons. The defect's own images are removed by that model too, with static permittivities, and its cell is lined up with the clean stack at the far atoms. Each binding energy is calculated as a difference from the same line in a gas, and put on an absolute scale by the measured O 1s at 539.9 eV in H₂O (as given in Huang, J. Chem. Theory Comput., 20, 7990, 2024). A shift uses no measured value. The valence edge of Si₀.₇₅Ge₀.₂₅ is its bulk's, at the layer's middle in the clean stack, in each functional's own bands, and a crystal's includes spin–orbit coupling. Its distance from this cell's last filled level is our DFT code's, with r²SCAN's for PBEsol. A measurement from the Fermi level is higher by that level's height over the edge. Against measurements, this study's HSE06 values (r²SCAN's at metals) were off on average by 0.32 eV (28.4%) in 55 shifts of atoms at interfaces or defects (with the right sign in 50 of the 51 of 0.3 eV or more), 0.33 eV (12.1%) in 16 shifts between layers (with the right sign in 16 of the 16 of 0.3 eV or more) and 0.42 eV (42% of a typical shift of 1 eV) in 38 lines counted from another element's or from a metal's Fermi level. Our marks are 25% with nine right signs in ten for each of the first two groups, and 0.5 eV for the third. By those, the first misses. Without GeO₂'s values, whose miss led us to change Ge's PAW file, the first group was 0.29 eV (26.6%) off, and the first misses. 49 more measured values have no calculated one. A measured peak's assignment to a bonding is itself often inferred, and some were measured on another shell, as Ga's and Ge's 3d. Of the shifts in the first two groups, O's 12 were 0.50 eV (32.1%) off. As a test of the frozen core, HSE06's shifts between gas molecules were set against all-electron ΔSCF in PySCF: O 1s was, on average over 15 shifts, 0.02 eV (1%) off. Each value is one atom's, in one small model, and atoms of one bonding differ by a few tenths of an eV in a glass. The core is frozen but for the hole."}, {"for": ["50%: a vacancy of O (built at O220), 2.3 Å into the amorphous SiO₂ from interface 1: O236, 2.6 Å from the defect's centre, with bonds to two Si"], "about": "XPS binding energies by ΔSCF in VASP 6.6.1, with plane waves to 420 eV and PAW potentials, in the screened hybrid HSE06, the meta-GGA r²SCAN and the GGA PBEsol, each self-consistent. A binding energy is the total energy with one core electron taken from one atom, less the ground state's, with the atoms held. The valence electrons relax about the hole. The hole is spherical and has no spin, and the other core electrons are frozen, so there are no multiplets, spin–orbit splittings, satellites or widths. The structures were relaxed beforehand in our DFT code's HSE06. The runs have the one k-point (¼, ¼, ¼). The electron leaves the cell, and the hole's periodic images are removed by this study's own solution of Komsa and Pasquarello's model, with the layers' calculated optical permittivities. That leaves a lone hole at its nearest interface, with the thick layer on each side going on for ever, and with any layer of under 8.5 Å between them as it is. No layer has free carriers. The defect has the lowest form that a search found near its site, from starts that were built by rule or proposed by learned potentials. It's named as it was built, and its bonds show what it became. Only a few of the added and near atoms have a hole. Most near ones were picked for a bond to an added atom or for the largest change of their potential in our DFT code, so they aren't typical. Each charge has the spin that a search for lower electronic states found in our DFT code, and keeps it with the hole. Of the charges that stayed at the defect, those given are up to three that HSE06 has lowest as the Fermi level crosses the gap of Si₀.₅Ge₀.₅, with the one at its top, and the neutral one of a bare O vacancy. None under −4 was tried, and those over +4 only for some impurities and added protons. The defect's own images are removed by that model too, with static permittivities, and its cell is lined up with the clean stack at the far atoms. Each binding energy is calculated as a difference from the same line in a gas, and put on an absolute scale by the measured O 1s at 539.9 eV in H₂O (as given in Huang, J. Chem. Theory Comput., 20, 7990, 2024). A shift uses no measured value. The valence edge of Si₀.₅Ge₀.₅ is its bulk's, at the layer's middle in the clean stack, in each functional's own bands, and a crystal's includes spin–orbit coupling. Its distance from this cell's last filled level is our DFT code's, with r²SCAN's for PBEsol. A measurement from the Fermi level is higher by that level's height over the edge. Against measurements, this study's HSE06 values (r²SCAN's at metals) were off on average by 0.32 eV (28.4%) in 55 shifts of atoms at interfaces or defects (with the right sign in 50 of the 51 of 0.3 eV or more), 0.33 eV (12.1%) in 16 shifts between layers (with the right sign in 16 of the 16 of 0.3 eV or more) and 0.42 eV (42% of a typical shift of 1 eV) in 38 lines counted from another element's or from a metal's Fermi level. Our marks are 25% with nine right signs in ten for each of the first two groups, and 0.5 eV for the third. By those, the first misses. Without GeO₂'s values, whose miss led us to change Ge's PAW file, the first group was 0.29 eV (26.6%) off, and the first misses. 49 more measured values have no calculated one. A measured peak's assignment to a bonding is itself often inferred, and some were measured on another shell, as Ga's and Ge's 3d. Of the shifts in the first two groups, O's 12 were 0.50 eV (32.1%) off. As a test of the frozen core, HSE06's shifts between gas molecules were set against all-electron ΔSCF in PySCF: O 1s was, on average over 15 shifts, 0.02 eV (1%) off. Each value is one atom's, in one small model, and atoms of one bonding differ by a few tenths of an eV in a glass. The core is frozen but for the hole."}], "members": [{"member": "0%: a vacancy of O (built at O220), 2.2 Å into the amorphous SiO₂ from interface 1: O236, 2.6 Å from the defect's centre, with bonds to two Si", "HSE06": -0.38, "r²SCAN": -0.38, "PBEsol": -0.38}, {"member": "25%: a vacancy of O (built at O220), 2.2 Å into the amorphous SiO₂ from interface 1: O236, 2.6 Å from the defect's centre, with bonds to two Si", "HSE06": -0.39, "r²SCAN": -0.4, "PBEsol": -0.39}, {"member": "50%: a vacancy of O (built at O220), 2.3 Å into the amorphous SiO₂ from interface 1: O236, 2.6 Å from the defect's centre, with bonds to two Si", "HSE06": -0.38, "r²SCAN": -0.39, "PBEsol": -0.39}], "agreement": {"margin": 0.1, "all methods": {"on_each_member's_sign": {"agree": 3, "disagree": 0}, "on_each_pair's_order": {"agree": 0, "disagree": 0, "too_close_to_tell": 3}}, "r²SCAN against HSE06": {"on_each_member's_sign": {"agree": 3, "disagree": 0}, "on_each_pair's_order": {"agree": 0, "disagree": 0, "too_close_to_tell": 3}, "mean_difference": -0.00667, "mean_absolute_difference_as_percent_of_the_mean_size": 1.7, "mean_absolute_difference_in_changes_between_members_as_percent_of_their_mean_size": null}, "PBEsol against HSE06": {"on_each_member's_sign": {"agree": 3, "disagree": 0}, "on_each_pair's_order": {"agree": 0, "disagree": 0, "too_close_to_tell": 3}, "mean_difference": -0.00333, "mean_absolute_difference_as_percent_of_the_mean_size": 0.9, "mean_absolute_difference_in_changes_between_members_as_percent_of_their_mean_size": null}}}, {"quantity": "the change that the defect makes in an atom's Si 2p binding energy, in eV, with the defect in charge 0", "methods_and_checks": [{"for": ["0%: a vacancy of O (built at O220), 2.2 Å into the amorphous SiO₂ from interface 1: Si160, 1.2 Å from the defect's centre, with bonds to three O and one Si", "0%: a vacancy of O (built at O220), 2.2 Å into the amorphous SiO₂ from interface 1: Si251, 1.4 Å from the defect's centre, with bonds to three O and one Si"], "about": "XPS binding energies by ΔSCF in VASP 6.6.1, with plane waves to 420 eV and PAW potentials, in the screened hybrid HSE06, the meta-GGA r²SCAN and the GGA PBEsol, each self-consistent. A binding energy is the total energy with one core electron taken from one atom, less the ground state's, with the atoms held. The valence electrons relax about the hole. The hole is spherical and has no spin, and the other core electrons are frozen, so there are no multiplets, spin–orbit splittings, satellites or widths. The structures were relaxed beforehand in our DFT code's HSE06. The runs have the one k-point (¼, ¼, ¼). The electron leaves the cell, and the hole's periodic images are removed by this study's own solution of Komsa and Pasquarello's model, with the layers' calculated optical permittivities. That leaves a lone hole at its nearest interface, with the thick layer on each side going on for ever, and with any layer of under 8.5 Å between them as it is. No layer has free carriers. The defect has the lowest form that a search found near its site, from starts that were built by rule or proposed by learned potentials. It's named as it was built, and its bonds show what it became. Only a few of the added and near atoms have a hole. Most near ones were picked for a bond to an added atom or for the largest change of their potential in our DFT code, so they aren't typical. Each charge has the spin that a search for lower electronic states found in our DFT code, and keeps it with the hole. Of the charges that stayed at the defect, those given are up to three that HSE06 has lowest as the Fermi level crosses the gap of Si, with the one at its top, and the neutral one of a bare O vacancy. None under −4 was tried, and those over +4 only for some impurities and added protons. The defect's own images are removed by that model too, with static permittivities, and its cell is lined up with the clean stack at the far atoms. Each binding energy is calculated as a difference from the same line in a gas, and put on an absolute scale by the measured Si 2p at 107.3 eV in SiH₄ (as given in Ozaki, arXiv:1607.05544, 2016). A shift uses no measured value. The valence edge of Si is its bulk's, at the layer's middle in the clean stack, in each functional's own bands, and a crystal's includes spin–orbit coupling. Its distance from this cell's last filled level is our DFT code's, with r²SCAN's for PBEsol. A measurement from the Fermi level is higher by that level's height over the edge. Against measurements, this study's HSE06 values (r²SCAN's at metals) were off on average by 0.32 eV (28.4%) in 55 shifts of atoms at interfaces or defects (with the right sign in 50 of the 51 of 0.3 eV or more), 0.33 eV (12.1%) in 16 shifts between layers (with the right sign in 16 of the 16 of 0.3 eV or more) and 0.42 eV (42% of a typical shift of 1 eV) in 38 lines counted from another element's or from a metal's Fermi level. Our marks are 25% with nine right signs in ten for each of the first two groups, and 0.5 eV for the third. By those, the first misses. Without GeO₂'s values, whose miss led us to change Ge's PAW file, the first group was 0.29 eV (26.6%) off, and the first misses. 49 more measured values have no calculated one. A measured peak's assignment to a bonding is itself often inferred, and some were measured on another shell, as Ga's and Ge's 3d. Of the shifts in the first two groups, Si's 36 were 0.20 eV (10.8%) off. As a test of the frozen core, HSE06's shifts between gas molecules were set against all-electron ΔSCF in PySCF: Si 2p was, on average over 5 shifts, 0.26 eV (12%) too large. Each value is one atom's, in one small model, and atoms of one bonding differ by a few tenths of an eV in a glass. The core is frozen but for the hole."}, {"for": ["25%: a vacancy of O (built at O220), 2.2 Å into the amorphous SiO₂ from interface 1: Si160, 1.2 Å from the defect's centre, with bonds to three O and one Si", "25%: a vacancy of O (built at O220), 2.2 Å into the amorphous SiO₂ from interface 1: Si251, 1.4 Å from the defect's centre, with bonds to three O and one Si"], "about": "XPS binding energies by ΔSCF in VASP 6.6.1, with plane waves to 420 eV and PAW potentials, in the screened hybrid HSE06, the meta-GGA r²SCAN and the GGA PBEsol, each self-consistent. A binding energy is the total energy with one core electron taken from one atom, less the ground state's, with the atoms held. The valence electrons relax about the hole. The hole is spherical and has no spin, and the other core electrons are frozen, so there are no multiplets, spin–orbit splittings, satellites or widths. The structures were relaxed beforehand in our DFT code's HSE06. The runs have the one k-point (¼, ¼, ¼). The electron leaves the cell, and the hole's periodic images are removed by this study's own solution of Komsa and Pasquarello's model, with the layers' calculated optical permittivities. That leaves a lone hole at its nearest interface, with the thick layer on each side going on for ever, and with any layer of under 8.5 Å between them as it is. No layer has free carriers. The defect has the lowest form that a search found near its site, from starts that were built by rule or proposed by learned potentials. It's named as it was built, and its bonds show what it became. Only a few of the added and near atoms have a hole. Most near ones were picked for a bond to an added atom or for the largest change of their potential in our DFT code, so they aren't typical. Each charge has the spin that a search for lower electronic states found in our DFT code, and keeps it with the hole. Of the charges that stayed at the defect, those given are up to three that HSE06 has lowest as the Fermi level crosses the gap of Si₀.₇₅Ge₀.₂₅, with the one at its top, and the neutral one of a bare O vacancy. None under −4 was tried, and those over +4 only for some impurities and added protons. The defect's own images are removed by that model too, with static permittivities, and its cell is lined up with the clean stack at the far atoms. Each binding energy is calculated as a difference from the same line in a gas, and put on an absolute scale by the measured Si 2p at 107.3 eV in SiH₄ (as given in Ozaki, arXiv:1607.05544, 2016). A shift uses no measured value. The valence edge of Si₀.₇₅Ge₀.₂₅ is its bulk's, at the layer's middle in the clean stack, in each functional's own bands, and a crystal's includes spin–orbit coupling. Its distance from this cell's last filled level is our DFT code's, with r²SCAN's for PBEsol. A measurement from the Fermi level is higher by that level's height over the edge. Against measurements, this study's HSE06 values (r²SCAN's at metals) were off on average by 0.32 eV (28.4%) in 55 shifts of atoms at interfaces or defects (with the right sign in 50 of the 51 of 0.3 eV or more), 0.33 eV (12.1%) in 16 shifts between layers (with the right sign in 16 of the 16 of 0.3 eV or more) and 0.42 eV (42% of a typical shift of 1 eV) in 38 lines counted from another element's or from a metal's Fermi level. Our marks are 25% with nine right signs in ten for each of the first two groups, and 0.5 eV for the third. By those, the first misses. Without GeO₂'s values, whose miss led us to change Ge's PAW file, the first group was 0.29 eV (26.6%) off, and the first misses. 49 more measured values have no calculated one. A measured peak's assignment to a bonding is itself often inferred, and some were measured on another shell, as Ga's and Ge's 3d. Of the shifts in the first two groups, Si's 36 were 0.20 eV (10.8%) off. As a test of the frozen core, HSE06's shifts between gas molecules were set against all-electron ΔSCF in PySCF: Si 2p was, on average over 5 shifts, 0.26 eV (12%) too large. Each value is one atom's, in one small model, and atoms of one bonding differ by a few tenths of an eV in a glass. The core is frozen but for the hole."}, {"for": ["50%: a vacancy of O (built at O220), 2.3 Å into the amorphous SiO₂ from interface 1: Si160, 1.2 Å from the defect's centre, with bonds to three O and one Si", "50%: a vacancy of O (built at O220), 2.3 Å into the amorphous SiO₂ from interface 1: Si251, 1.4 Å from the defect's centre, with bonds to three O and one Si"], "about": "XPS binding energies by ΔSCF in VASP 6.6.1, with plane waves to 420 eV and PAW potentials, in the screened hybrid HSE06, the meta-GGA r²SCAN and the GGA PBEsol, each self-consistent. A binding energy is the total energy with one core electron taken from one atom, less the ground state's, with the atoms held. The valence electrons relax about the hole. The hole is spherical and has no spin, and the other core electrons are frozen, so there are no multiplets, spin–orbit splittings, satellites or widths. The structures were relaxed beforehand in our DFT code's HSE06. The runs have the one k-point (¼, ¼, ¼). The electron leaves the cell, and the hole's periodic images are removed by this study's own solution of Komsa and Pasquarello's model, with the layers' calculated optical permittivities. That leaves a lone hole at its nearest interface, with the thick layer on each side going on for ever, and with any layer of under 8.5 Å between them as it is. No layer has free carriers. The defect has the lowest form that a search found near its site, from starts that were built by rule or proposed by learned potentials. It's named as it was built, and its bonds show what it became. Only a few of the added and near atoms have a hole. Most near ones were picked for a bond to an added atom or for the largest change of their potential in our DFT code, so they aren't typical. Each charge has the spin that a search for lower electronic states found in our DFT code, and keeps it with the hole. Of the charges that stayed at the defect, those given are up to three that HSE06 has lowest as the Fermi level crosses the gap of Si₀.₅Ge₀.₅, with the one at its top, and the neutral one of a bare O vacancy. None under −4 was tried, and those over +4 only for some impurities and added protons. The defect's own images are removed by that model too, with static permittivities, and its cell is lined up with the clean stack at the far atoms. Each binding energy is calculated as a difference from the same line in a gas, and put on an absolute scale by the measured Si 2p at 107.3 eV in SiH₄ (as given in Ozaki, arXiv:1607.05544, 2016). A shift uses no measured value. The valence edge of Si₀.₅Ge₀.₅ is its bulk's, at the layer's middle in the clean stack, in each functional's own bands, and a crystal's includes spin–orbit coupling. Its distance from this cell's last filled level is our DFT code's, with r²SCAN's for PBEsol. A measurement from the Fermi level is higher by that level's height over the edge. Against measurements, this study's HSE06 values (r²SCAN's at metals) were off on average by 0.32 eV (28.4%) in 55 shifts of atoms at interfaces or defects (with the right sign in 50 of the 51 of 0.3 eV or more), 0.33 eV (12.1%) in 16 shifts between layers (with the right sign in 16 of the 16 of 0.3 eV or more) and 0.42 eV (42% of a typical shift of 1 eV) in 38 lines counted from another element's or from a metal's Fermi level. Our marks are 25% with nine right signs in ten for each of the first two groups, and 0.5 eV for the third. By those, the first misses. Without GeO₂'s values, whose miss led us to change Ge's PAW file, the first group was 0.29 eV (26.6%) off, and the first misses. 49 more measured values have no calculated one. A measured peak's assignment to a bonding is itself often inferred, and some were measured on another shell, as Ga's and Ge's 3d. Of the shifts in the first two groups, Si's 36 were 0.20 eV (10.8%) off. As a test of the frozen core, HSE06's shifts between gas molecules were set against all-electron ΔSCF in PySCF: Si 2p was, on average over 5 shifts, 0.26 eV (12%) too large. Each value is one atom's, in one small model, and atoms of one bonding differ by a few tenths of an eV in a glass. The core is frozen but for the hole."}], "members": [{"member": "0%: a vacancy of O (built at O220), 2.2 Å into the amorphous SiO₂ from interface 1: Si160, 1.2 Å from the defect's centre, with bonds to three O and one Si", "HSE06": -0.67, "r²SCAN": -0.74}, {"member": "0%: a vacancy of O (built at O220), 2.2 Å into the amorphous SiO₂ from interface 1: Si251, 1.4 Å from the defect's centre, with bonds to three O and one Si", "HSE06": -0.66, "r²SCAN": -0.72, "PBEsol": -0.65}, {"member": "25%: a vacancy of O (built at O220), 2.2 Å into the amorphous SiO₂ from interface 1: Si160, 1.2 Å from the defect's centre, with bonds to three O and one Si", "HSE06": -0.7, "r²SCAN": -0.78, "PBEsol": -0.72}, {"member": "25%: a vacancy of O (built at O220), 2.2 Å into the amorphous SiO₂ from interface 1: Si251, 1.4 Å from the defect's centre, with bonds to three O and one Si", "HSE06": -0.68, "r²SCAN": -0.75, "PBEsol": -0.68}, {"member": "50%: a vacancy of O (built at O220), 2.3 Å into the amorphous SiO₂ from interface 1: Si160, 1.2 Å from the defect's centre, with bonds to three O and one Si", "HSE06": -0.7, "r²SCAN": -0.8, "PBEsol": -0.75}, {"member": "50%: a vacancy of O (built at O220), 2.3 Å into the amorphous SiO₂ from interface 1: Si251, 1.4 Å from the defect's centre, with bonds to three O and one Si", "HSE06": -0.68, "r²SCAN": -0.77, "PBEsol": -0.71}], "agreement": {"margin": 0.1, "all methods": {"on_each_member's_sign": {"agree": 6, "disagree": 0}, "on_each_pair's_order": {"agree": 0, "disagree": 0, "too_close_to_tell": 15}}, "r²SCAN against HSE06": {"on_each_member's_sign": {"agree": 6, "disagree": 0}, "on_each_pair's_order": {"agree": 0, "disagree": 0, "too_close_to_tell": 15}, "mean_difference": -0.0783, "mean_absolute_difference_as_percent_of_the_mean_size": 11.5, "mean_absolute_difference_in_changes_between_members_as_percent_of_their_mean_size": null}, "PBEsol against HSE06": {"on_each_member's_sign": {"agree": 5, "disagree": 0}, "on_each_pair's_order": {"agree": 0, "disagree": 0, "too_close_to_tell": 10}, "mean_difference": -0.018, "mean_absolute_difference_as_percent_of_the_mean_size": 3.2, "mean_absolute_difference_in_changes_between_members_as_percent_of_their_mean_size": null}}}]}